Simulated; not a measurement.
{"formula": "BiZnCrO5", "space_group": "P2_1/c", "property": "Bader charges", "method": {"name": "r²SCAN+U (U = 1 eV on Cr), with Bader's analysis of the density", "program": "our DFT code", "known_error": "In our tests on over 100 crystals, our DFT code's and VASP's mean charges of an element differed by 0.01 e in the median, and by about 0.3 e at most, in perchlorates, where our DFT code's match a calculation with all the electrons."}, "notes": ["Sites are numbered by element in the order of the structure's list, and are given only where an element's atoms differ by 0.05 e or more.", "A Bader charge is not an oxidation state: in a salt it's usually smaller, and in an alloy it also counts how the atoms share the space.", "Our own script averages the atoms' charges, and gives any maximum of the density on a bond between two like atoms of a non-metal or metalloid to those atoms.", "The values leave out spin–orbit coupling.", "The remaining notes are on the crystal's structure and ground state.", "r²SCAN+U can choose the wrong magnetic order, or give one to a crystal that really has none."], "caution": "The crystal's structure or ground state is in some doubt; see the notes after the results.", "values": {"mean_charges_e": {"Bi": 1.97, "Zn": 1.43, "Cr": 2.09, "O": -1.1}, "charges_of_unlike_sites_e": {"O1": -1.07, "O2": -1.06, "O3": -1.23, "O4": -1.1, "O5": -1.03}, "mean_basin_volumes_Å3": {"Bi": 20.1, "Zn": 9.0, "Cr": 7.8, "O": 14.7}}, "structure": {"cell": {"a": 5.273, "b": 11.558, "c": 7.919, "beta": 113.86}, "sites": [["Bi", "4e", 0.0685, 0.1045, 0.1731], ["Zn", "4e", 0.4412, 0.0821, 0.8275], ["Cr", "4e", 0.194, 0.6458, 0.9734], ["O", "4e", 0.1516, 0.179, 0.6417], ["O", "4e", 0.2457, 0.5771, 0.1716], ["O", "4e", 0.2369, 0.026, 0.9842], ["O", "4e", 0.3025, 0.7101, 0.5109], ["O", "4e", 0.3097, 0.5782, 0.8329]], "relaxed_in": "r²SCAN+U (U = 1 eV on Cr)", "starting_structure": "a calculated one from the Alexandria database"}, "ground_state": {"method": "r²SCAN+U", "program": "our DFT code", "energy_above_hull_meV_per_atom": 80, "magnetic_order": "ferromagnetic"}, "notes_on_the_results": {"notes": ["The remaining notes are on the crystal's structure and ground state.", "The ground state's band edges weren't searched for again with spin–orbit coupling, so its gap with that may be too wide.", "In our tests on oxides of tetravalent or pentavalent Cr, so narrow a gap in r²SCAN with a U was typically a quarter of HSE06's. So it may be several times too narrow, though the only one that we could set against measurement was too wide."]}, "run_times": {"this_property": ["Our DFT code, r²SCAN+U single point with Bader charges (32 atoms, 96 k-points, spin-polarised): 80 s on 16 vCPUs (AMD EPYC)."]}}